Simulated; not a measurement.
{"formula": "VNi3Ga2", "space_group": "P4/mmm", "property": "optical response and colour of a metal", "method": {"name": "r²SCAN", "program": "dft", "known_error": "In our tests on 21 metals, its reflectance near 633 nm missed the measured one by 4 percentage points in the median, but by 19 to 28 in copper, TiN and AuAl₂, and in an earlier test by 38 in VN."}, "notes": ["The spectrum is that of independent particles, without local fields or spin–orbit coupling. The free electrons' damping isn't calculated, but taken as 0.1 eV. The transitions between bands are smeared by 0.1 eV, and their lifetimes, which would smooth peaks and dips, are left out.", "A reflectance is a flat surface's at normal incidence, and the colour is that of its mirror reflection in daylight. They and ε are means over polarisations. The film is free-standing and has that mean ε, and the sunlight is AM1.5G. The sphere is far smaller than the wavelength, and a value for a range is a mean over photon energy.", "These are the figures of the magnetic order that is given, and can change much with that order. The plasma energy and colour can be far off if the moments are false.", "The lowest plasmon is taken as the first energy at which ε₁ rises through zero with an ε₂ under 2, or under 5 if that zero is sharp. The strongest peak of energy loss can lie far higher. Over 8 eV ε₁ often grazes zero, so the plasmon can be many eV wide, and another zero could have counted. Its energy hasn't been tested against measurement.", "The remaining notes are on the crystal's structure and ground state.", "r²SCAN can give a metal moments that are too large, or that the real one lacks, and can choose the wrong order."], "values": {"unscreened_plasma_energy_of_free_electrons_eV": 4.12, "least_unscreened_plasma_energy_over_polarisations_eV": 3.51, "polarisation_of_plasmon_and_onset": "across c", "lowest_plasmon_eV": 15.21, "interband_onset_eV": null, "reflectance_percent": {"450 nm": 47, "550 nm": 49, "633 nm": 49, "650 nm": 50}, "permittivity_at_633_nm": {"ε1": 1.9, "ε2": 17}, "interband_ε2": {"0.5 eV": 88, "0.75 eV": 53, "1 eV": 30, "1.25 eV": 21, "1.5 eV": 16, "2 eV": 17, "3 eV": 13, "5 eV": 9.7}, "colour_CIELAB": {"L*": 76, "a*": -2, "b*": 2, "C*": 3}, "sunlight_absorbed_by_an_opaque_piece_percent": 43, "daylight_through_a_10_nm_film_percent": 26, "width_of_hyperbolic_range_eV": 0.0, "absorption_of_a_small_sphere_in_water_um2_per_um3": {"400 to 700 nm": 15, "700 to 1350 nm": 6.5}, "mean_interband_ε2_from_800_to_2500_nm": 38}, "structure": {"cell": {"a": 2.786, "c": 9.275}, "sites": [["V", "1a", 0, 0, 0], ["Ni", "1d", 0.5, 0.5, 0.5], ["Ni", "2h", 0.5, 0.5, 0.1748], ["Ga", "2g", 0, 0, 0.335]], "relaxed_in": "r²SCAN", "starting_structure": "a calculated one from the Alexandria database"}, "ground_state": {"method": "r²SCAN", "program": "dft", "energy_above_hull_meV_per_atom": 56, "magnetic_order": "antiferromagnetic"}, "notes_on_the_results": {"notes": ["The free electrons' plasma energy is 4.12 eV (4.4 across c and 3.5 along c). The plasmon is given for light polarised across c, where the crystal conducts best. That polarisation's ε₁ first rises through zero at 1.49 eV, but with an ε₂ of 18 that is too damped to count as a plasmon. The lowest zero that is sharp, or has little loss, is the plasmon at 15.21 eV.", "For light polarised across c, the ε₂ of the transitions between bands is already over 1 at 0.3 eV, the lowest energy that is looked at, so no onset is given. A clear window, in which it stays under 1 just above the plasmon, is looked for only where the plasmon lies under 5 eV.", "The absorption of a small sphere of it in water has no strong, clear peak between 0.5 and 5 eV, but rises to 52 μm² per μm³ by 5 eV. The sphere's plasmon needs ε₁ near −3.5 and a small ε₂.", "From 3.31 eV to 3.88 eV, ε₁ is negative for one polarisation and positive for another, and that is the widest of several such stretches. But to count as hyperbolic it has to be larger in size than ε₂ in both, and no such range is 0.05 eV wide. Within that stretch it comes nearest at 3.64 eV, where ε is 2.5 + 12i across c and −2.2 + 11i along c."]}, "run_times": {"this_property": ["r²SCAN single point with independent-particle optics (12 atoms, 648 k-points, 183 bands, k·p interpolation between the k-points, spin-polarised): 1.9 min on 16 vCPUs (AMD EPYC)."]}}